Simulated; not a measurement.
{"formula": "TiRh5P", "space_group": "P4/mmm", "property": "relaxed structure and formation energy", "method": {"name": "r²SCAN", "program": "dft", "known_error": "On alloys and other crystals with few anions or none in our tests, it missed measured formation enthalpies by 0.05 eV per atom and volumes by 1.5% on average. Its competing phases and elements may have used any of our builds. Put on one zero, their energies agreed within 0.13 meV per atom in nine of ten, but about one magnetic run in fifty ended in another state."}, "notes": ["A learned potential took the relaxation's first steps, and DFT finished it. No distortion of lower symmetry was looked for, except any that an order of spins or orbitals brings, so the crystal may be unstable against one.", "The hull is built from a list of measured and predicted phases of these elements, in the same method. Most of those were relaxed by a learned potential and then loosely by DFT, which in a few left the potential's cell as it was.", "In our tests the cohesive energies of 22 transition metals missed by 0.4 eV per atom on average, and a compound carries its elements' errors in proportion.", "The states at the Fermi level are averaged over about 0.1 eV.", "A label such as Rh1 counts that element's sites, in the structure's order.", "The formation energy is relative to ω-Ti (lower in r²SCAN than its usual form), fcc Rh and black P (measured enthalpies usually start from red P or else from white P, which lies higher).", "Our list of phases has no other structure of this formula, so none was compared."], "values": {"formation_energy_eV_per_atom": -0.721, "energy_above_hull_meV_per_atom": 24, "cohesive_energy_eV_per_atom": 5.76, "band_gap_eV": 0.0, "states_at_fermi_level_per_eV_per_atom": 0.52, "unenhanced_sommerfeld_coefficient_mJ_per_K2_per_mol_of_atoms": 1.23, "density_g_per_cm3": 10.06, "volume_Å3_per_atom": 13.99, "magnetic_order": "none", "dimensions_of_bonding": 3, "is_polar": false, "nearest_neighbours_Å": {"Rh–P": 2.37, "Rh–Rh": 2.71, "Ti–Rh": 2.71}, "neighbours": {"Ti": "12 Rh (8 at 2.71 and 4 at 2.73 Å) [cuboctahedron]", "Rh1": "8 Rh at 2.71 Å and 4 Ti at 2.73 Å [cuboctahedron]", "Rh2": "2 P at 2.37 Å (109° apart), 2 Ti at 2.71 Å and 7 Rh (2 at 2.71, 4 at 2.73 and 1 at 2.76 Å)", "P": "8 Rh at 2.37 Å [PRh₈ cube]"}, "shortest_distances_of_other_pairs_Å": {"Ti–Ti": 3.86}, "lowest_mixture_of_other_formulas": [{"formula": "TiRh3", "space_group": "Pm-3m", "share_of_atoms": 0.571, "formation_energy_eV_per_atom": -0.671, "structure_is_from": "the Materials Project"}, {"formula": "Rh2P", "space_group": "Fm-3m", "share_of_atoms": 0.429, "formation_energy_eV_per_atom": -0.844, "structure_is_from": "the Materials Project"}], "energy_above_that_mixture_meV_per_atom": 24}, "structure": {"cell": {"a": 3.859, "c": 6.576}, "sites": [["Ti", "1a", 0, 0, 0], ["Rh", "1c", 0.5, 0.5, 0], ["Rh", "4i", 0, 0.5, 0.2903], ["P", "1d", 0.5, 0.5, 0.5]], "relaxed_in": "r²SCAN", "before_relaxation": {"source": "a calculated one from the Open Quantum Materials Database", "space_group": "P4/mmm", "cell": {"a": 3.895, "c": 6.615}, "sites": [["Ti", "1a", 0, 0, 0], ["Rh", "1c", 0.5, 0.5, 0], ["Rh", "4i", 0, 0.5, 0.2898], ["P", "1d", 0.5, 0.5, 0.5]]}}, "notes_on_the_results": {"notes": ["No lower state came from starting with parallel spins."]}, "run_times": {"relaxation_and_ground_state": ["The learned potential PET-MAD, first guess at the structure, which DFT may not use (7 atoms): 14 s on 4 vCPUs (AMD EPYC).", "r²SCAN single point, 5 runs (7 atoms): from 9 s (384 k-points, light settings) to 15 s (968 k-points) on 4 vCPUs, summing to 56 s.", "r²SCAN relaxation (7 atoms, 384 k-points, 6 steps): 18 s on 4 vCPUs (Intel Xeon).", "r²SCAN relaxation (7 atoms, 968 k-points, 5 steps): 8 s on 16 vCPUs (AMD EPYC).", "r²SCAN single point with band energies (7 atoms, 432 k-points, bands at 209 k-points): 13 s on 4 vCPUs (AMD EPYC).", "Together these used 8.9 vCPU-minutes."]}}